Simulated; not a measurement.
{"formula": "Eu2GeMoO8", "space_group": "I-4", "property": "electric field gradients and quadrupole couplings", "method": {"name": "r²SCAN", "program": "dft", "known_error": "In our tests on 74 crystals, none a known magnet or with a U, 83 quadrupole couplings lay typically 10% from the measured ones, but small ones can be far off, and in four salts with nearly degenerate d orbitals Fe's Mössbauer splittings were mostly 1.6 to 3 times too large."}, "notes": ["The gradients are for atoms at rest. Vzz is the tensor's principal value of largest size. A coupling is the size of eQVzz/h, for the isotope's tabulated quadrupole moment Q (Stone, IAEA, INDC(NDS)-0833, 2021). A site's number counts its element's sites in the structure's order.", "Spin–orbit coupling is left out, which can move the gradients at and beside Eu. In our tests it moved some heavy elements' by next to nothing, and Bi's in Bi₂Se₃ by over half.", "The gradients are those of the magnetic state, whose order, uneven filling of the orbitals or slight distortion can give a site a gradient or an asymmetry that the structure's symmetry forbids. Where it makes a site's atoms differ, the largest is given. An NQR line leaves out the hyperfine field of that order, which would split it.", "The remaining notes are on the crystal's structure and ground state.", "r²SCAN puts Eu's filled 4f levels too high, which narrows the gap of a compound of divalent Eu or closes it, and its volume can be 5% too small. It also binds trivalent Eu too weakly, by about 0.6 eV for each Eu atom beyond its usual error, in our test against measurement.", "Beside the open 4f shell of trivalent Ce, Eu or Yb, the gap in r²SCAN usually opens at the 4f levels, and was 4 to 8 times too narrow in our tests on five oxides.", "r²SCAN can choose the wrong magnetic order, or give one to a crystal that really has none."], "caution": "Some of these results are doubtful; see the notes after them.", "structure": {"cell": {"a": 5.168, "c": 11.205}, "sites": [["Eu", "2a", 0, 0, 0], ["Eu", "2c", 0, 0.5, 0.25], ["Ge", "2b", 0, 0, 0.5], ["Mo", "2d", 0, 0.5, 0.75], ["O", "8g", 0.1516, 0.2474, 0.8322], ["O", "8g", 0.1621, 0.761, 0.4133]], "relaxed_in": "r²SCAN", "starting_structure": "a guess, made by putting other elements into another crystal's structure, and relaxing or resizing it with learned potentials"}, "values": {"sites": {"Eu1": {"Vzz_1e21_V_per_m2": null}, "Eu2": {"Vzz_1e21_V_per_m2": null}, "Ge": {"Vzz_1e21_V_per_m2": 2.62, "asymmetry": 0.0, "isotope": "73Ge", "quadrupole_coupling_size_MHz": 12.4, "highest_NQR_line_MHz": 2.07}, "Mo": {"Vzz_1e21_V_per_m2": 10.6, "asymmetry": 0.0, "isotope": "95Mo", "quadrupole_coupling_size_MHz": 5.67, "highest_NQR_line_MHz": 1.7}, "O1": {"Vzz_1e21_V_per_m2": 3.51, "asymmetry": 0.31, "Vzz_axis": "towards a neighbouring Mo", "isotope": "17O", "quadrupole_coupling_size_MHz": 2.17, "highest_NQR_line_MHz": 0.639}, "O2": {"Vzz_1e21_V_per_m2": 9.06, "asymmetry": 0.23, "Vzz_axis": "towards a neighbouring Ge", "isotope": "17O", "quadrupole_coupling_size_MHz": 5.61, "highest_NQR_line_MHz": 1.67}}}, "ground_state": {"method": "r²SCAN", "program": "dft", "energy_above_hull_meV_per_atom": 0, "magnetic_order": "ferromagnetic"}, "notes_on_the_results": {"notes": ["In 10²¹ V/m², Vzz comes out as −1.38 (asymmetry 0.00) at Eu1 and −10.2 (asymmetry 0.00) at Eu2. That isn't given as a value, since the f shell isn't half full, and this calculation can't be relied on for which of its orbitals are filled.", "By Löwdin's projections, O1's p orbital along the axis of Vzz holds 1.52 electrons, and the two across it 1.64 each on average; O2's p orbital along the axis of Vzz holds 1.53 electrons, and the two across it 1.75 each on average. These counts move charge from anions to cations, so they compare only between sites with like neighbours, and to about 0.03 electron. In our tests such counts followed large changes of a gradient, but not always those of about 10%.", "The remaining notes are on the crystal's structure and ground state.", "Its Eu has a moment of about 6 μB, which marks it as trivalent, or nearly so. The real trivalent ion has no moment in its ground state, since its orbital moment, which is left out here, cancels its spin. r²SCAN also puts its one empty majority-spin 4f level at or just above the Fermi level, which closes any real gap or makes it far too narrow."]}, "run_times": {"this_property": ["r²SCAN single point with electric field gradients (12 atoms, 256 k-points, spin-polarised): 3.6 min on 4 vCPUs (Intel Xeon).", "r²SCAN single point (12 atoms, 256 k-points, spin-polarised): 4.2 min on 4 vCPUs (Intel Xeon).", "Together these used 31 vCPU-minutes."]}}